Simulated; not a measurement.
{"formula": "LaCuOS", "space_group": "P4/nmm", "property": "point defect", "of": {"defect": "O vacancy"}, "method": {"name": "r²SCAN supercell at one k-point, searched from several starting structures in PBEsol, corrected for its size, and set against HSE06's band edges", "program": "VASP 6.6.1, with our DFT code for the band edges and the permittivity, and pydefect 0.10.1 for the correction", "known_error": "Seven anion vacancies' levels were 0.6 eV from measured ones on average; formation energies were 0.5 eV off for Schottky and Frenkel pairs, nearly all in halides, and a like calculation of neutral oxygen vacancies was 0.8 eV off."}, "notes": ["Charges from +2 to 0 were calculated, in a supercell of 64 atoms whose images lie 11.3 Å apart. There, at one mean-value k-point, away from Γ, VASP relaxed five defect structures with PBEsol, and then, with r²SCAN, the best at each charge that the defect held. A relaxation stops, often at its first step in the second functional, once it is predicted to gain under 4 meV more in the first or 8 meV in the second, and that gain is counted. One that runs out of steps may have up to 50 meV left. The size correction (after Kumagai and Oba) uses a static permittivity of 17 to 23 by axis.", "The remaining notes are on the crystal's structure and ground state.", "r²SCAN puts Cu's and Ag's filled d levels too high, so such a compound's gap is typically 0.6 to 1.1 eV too narrow, and can close."], "caution": "Some of these results are doubtful; see the notes after them.", "structure": {"origin_choice": 2, "cell": {"a": 3.98, "c": 8.536}, "sites": [["La", "2c", 0.25, 0.25, 0.3515], ["Cu", "2a", 0.75, 0.25, 0], ["O", "2b", 0.75, 0.25, 0.5], ["S", "2c", 0.25, 0.25, 0.8419]], "relaxed_in": "r²SCAN", "starting_structure": "a measured one from the Crystallography Open Database"}, "values": {"host_band_gap_eV": 2.89, "stable_charges": [2, 1, 0], "further_charges_may_be_stable": true, "transition_levels": [{"charges": "+2/+1", "above_valence_band_eV": 1.31, "below_conduction_band_eV": 1.58}, {"charges": "+1/0", "above_valence_band_eV": 2.21, "below_conduction_band_eV": 0.68}], "formation_energy_with_fermi_level_at_valence_band_top_eV": {"+2": -0.07, "+1": 1.25, "0": 3.46}, "formation_energy_with_fermi_level_in_mid_gap_eV": 2.7, "growth_for_these_energies": {"favours_the_defect": "most", "chemical_potentials_from_elements_at_0_K_eV": {"O": -3.02}, "in_equilibrium_with": ["elemental Cu", "solid La₃CuO₂S₃ from the Materials Project"]}, "opposite_growth": {"chemical_potentials_from_elements_at_0_K_eV": {"O": -2.29}, "in_equilibrium_with": ["elemental Cu", "solid Cu₃S₂ (structure by analogy)", "solid La₂O₂(SO₄) from the Materials Project"], "adds_to_formation_energy_eV": 0.73}, "unpaired_electrons": {"+2": 0, "+1": 1, "0": 0}, "capture_of_a_carrier": {"charge_before": 2, "captures": "electron", "zero_phonon_line_eV": 1.58, "relaxation_energy_eV": 0.61, "mean_phonon_energy_meV": 34, "huang_rhys_factor": 17.8, "classical_barrier_to_nonradiative_capture_eV": 0.38, "emission_peak_if_radiative_eV": 0.97, "emission_width_at_300_K_eV": 0.45}}, "ground_state": {"method": "r²SCAN", "program": "our DFT code", "energy_above_hull_meV_per_atom": 0, "magnetic_order": "none"}, "notes_on_the_results": {"notes": ["Aligned by the mean electrostatic potential, HSE06's valence-band top lies 0.67 eV below r²SCAN's, and its conduction-band bottom 0.27 eV above r²SCAN's, whose gap is 1.96 eV with the supercell's settings. Unless it is said below, a deep level stays put while those edges move, so its depth changes by that edge's shift.", "At a charge of +2, its 4 nearest La (at first 2.36 Å away) move about 0.2 Å outwards, and its 4 nearest O (at first 2.81 Å away) move about 0.2 Å inwards. At a charge of +1, with one unpaired electron and 82% of the atoms' spin on four La, its 4 nearest La (at first 2.36 Å away) move about 0.1 Å outwards, and its 4 nearest O (at first 2.81 Å away) move about 0.1 Å inwards. At a charge of 0, its 4 nearest La (at first 2.36 Å away) move about 0.05 Å outwards, and its 4 nearest O (at first 2.81 Å away) move about 0.05 Å inwards.", "At a charge of +2 the defect can capture an electron from the conduction-band bottom, which frees 1.58 eV. The atoms then move, by 2.8 amu^½ Å in mass-weighted distance, and give 0.61 eV to phonons, so the emission peaks at 0.97 eV. Of that relaxation, 0.20 eV is the correction for the cell's size, mostly for the ions' polarisation beyond it. The motion and its forces are only those within the cell. By the forces that set off that motion, the phonons' mean energy is 34 meV, and so the Huang–Rhys factor is 18. That makes the band 0.34 eV wide at half its height in the cold, and 0.45 eV at 300 K. The two states' parabolas cross 0.38 eV up, which is the classical barrier to capture without light. Any error in HSE06's gap passes into these energies. Stiff modes rule the phonons' mean energy, so the Huang–Rhys factor is a lower bound. In our tests in GaN, this method's emission peaks were 0.15 to 0.9 eV too low.", "Much of the conduction-band bottom lies on La, whose 4f levels r²SCAN misplaces, so the defect's levels are less sure than usual. No run was made at a negative charge, since the search stops where PBEsol shows no level of the defect's own for more electrons, so such a state isn't ruled out.", "O₂ is taken as no richer than at 1000 K and 1 bar, and all else is at 0 K. With the Fermi level less than 0.03 eV above the valence-band top its energy is below zero, so it would form until it had pushed the Fermi level back.", "HSE06 often makes so wide a gap too narrow, by a few tenths of an eV or, in the widest, by over 2 eV, so levels may lie further from one edge or both than is given, and one just inside the true gap may be missed. The edges' error also passes into the formation energies of charged states, and of those with a shallow or localised carrier."]}, "run_times": {"this_property": ["Our DFT code, r²SCAN single point (8 atoms, 64 k-points): 6 s on 4 vCPUs (AMD EPYC).", "Our DFT code, HSE06 single point (8 atoms, 64 k-points): 16 s on 16 vCPUs (AMD EPYC).", "Our DFT code, r²SCAN single point with band energies (8 atoms, 128 k-points, bands at 4 k-points): 6 s on 4 vCPUs (AMD EPYC).", "Our DFT code, r²SCAN DFPT Γ-point phonons, permittivity and Born charges with their ground state (8 atoms, 100 k-points, further k-points of its own for the field's response): 33 s on 16 vCPUs (AMD EPYC).", "pydefect, finite-size charge corrections, 7 runs: 2 to 3 s each on 4 vCPUs, summing to 18 s.", "Its runs, timed or not, include those on the perfect crystal, and any on an element, but not those behind its hull of competing phases."]}}